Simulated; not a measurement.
{"formula": "LaSiAs3", "space_group": "Pbca", "property": "electric field gradients and quadrupole couplings", "method": {"name": "r²SCAN", "program": "dft", "known_error": "In our tests on 74 crystals, 83 quadrupole couplings of various elements lay typically 10% from the measured ones, and within 25% four times in five, though small ones can be far off."}, "notes": ["The gradients are for atoms at rest. Vzz is the tensor's principal value of largest size. A coupling is the size of eQVzz/h, for the isotope's tabulated quadrupole moment Q (Stone, IAEA, INDC(NDS)-0833, 2021). A site's number counts its element's sites in the structure's order.", "The remaining notes are on the crystal's structure and ground state.", "A real form can lie above another if it is made at high pressure or temperature. DFT can also misrank two forms, as r²SCAN puts rutile above anatase, and hcp Co above bcc."], "caution": "Some of these results are doubtful; see the notes after them.", "structure": {"cell": {"a": 5.942, "b": 26.599, "c": 6.026}, "sites": [["La", "8c", 0.0014, 0.091, -0.0003], ["Si", "8c", 0.0837, 0.7073, 0.9141], ["As", "8c", 0.0034, 0.1255, 0.4953], ["As", "8c", 0.0216, 0.2119, 0.9593], ["As", "8c", 0.2497, 0.0002, 0.2505]], "relaxed_in": "r²SCAN", "starting_structure": "a measured one from the Crystallography Open Database"}, "values": {"sites": {"La": {"Vzz_1e21_V_per_m2": 4.85, "asymmetry": 0.4, "isotope": "139La", "quadrupole_coupling_size_MHz": 24.2, "highest_NQR_line_MHz": 5.09}, "Si": {"Vzz_1e21_V_per_m2": -2.15, "asymmetry": 0.62}, "As1": {"Vzz_1e21_V_per_m2": 15.9, "asymmetry": 0.17, "Vzz_axis": "at 15° to its shortest bond (to Si)", "isotope": "75As", "quadrupole_coupling_size_MHz": 119, "highest_NQR_line_MHz": 59.9}, "As2": {"Vzz_1e21_V_per_m2": -11.9, "asymmetry": 0.22, "Vzz_axis": "at 61° to its shortest bond (to Si)", "isotope": "75As", "quadrupole_coupling_size_MHz": 89.7, "highest_NQR_line_MHz": 45.2}, "As3": {"Vzz_1e21_V_per_m2": -36.8, "asymmetry": 0.36, "Vzz_axis": "along b", "isotope": "75As", "quadrupole_coupling_size_MHz": 277, "highest_NQR_line_MHz": 141}}}, "ground_state": {"method": "r²SCAN", "program": "dft", "energy_above_hull_meV_per_atom": 48, "magnetic_order": "none"}, "notes_on_the_results": {"notes": ["By Löwdin's projections, As1's p orbital along the axis of Vzz holds 1.07 electrons, and the two across it 1.36 each on average; As2's p orbital along the axis of Vzz holds 1.39 electrons, and the two across it 1.11 each on average; As3's p orbital along the axis of Vzz holds 1.45 electrons, and the two across it 0.98 each on average. These counts move charge from anions to cations, so they compare only between sites with like neighbours, and to about 0.03 electron. In our tests such counts followed large changes of a gradient, but not always those of about 10%.", "At La and Si, a coarser mesh of k-points may change the gradient by up to a quarter, or by 0.04 × 10²¹ V/m² where it is small.", "The remaining notes are on the crystal's structure and ground state.", "Another structure of this formula, one from the Materials Project in space group Pna2_1, lies 42 meV per atom below the crystal."]}, "run_times": {"this_property": ["r²SCAN single point with electric field gradients, 2 runs (40 atoms): 44 s (60 k-points) and 59 s (140 k-points) on 16 vCPUs (AMD EPYC).", "r²SCAN single point (40 atoms, 98 k-points): 2.2 min on 16 vCPUs (AMD EPYC).", "Together these used 62 vCPU-minutes."]}}